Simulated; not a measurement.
{"formula": "CaZnSi2N4", "space_group": "I-4", "property": "effective masses", "method": {"name": "r²SCAN without spin–orbit coupling or phonons, as the bare bands' conductivity masses, averaged over each edge's carriers at 300 K", "program": "The DFT code and BoltzTraP2 26.3.1", "known_error": "We have no test on bands as narrow as its holes', whose masses depend strongly on the functional, and whose real carriers often hop as small polarons, while in our tests the electrons' masses of 12 semiconductors were 8% off HSE06's."}, "notes": ["A carrier's mass is the harmonic mean over directions.", "The distance to the next band is the least at one k-point, among the states within 0.1 eV of the edge.", "Coordinates of k are in the reciprocal axes of the conventional cell.", "The remaining notes are on the crystal's structure and ground state.", "The gap in r²SCAN is typically 20 to 30% too narrow, by our tests."], "structure": {"cell": {"a": 4.848, "c": 7.637}, "sites": [["Ca", "2a", 0, 0, 0], ["Zn", "2c", 0, 0.5, 0.25], ["Si", "2b", 0, 0, 0.5], ["Si", "2d", 0, 0.5, 0.75], ["N", "8g", 0.168, 0.2344, 0.6351]], "relaxed_in": "r²SCAN", "starting_structure": "a calculated one from the Open Quantum Materials Database"}, "values": {"electron_mass_mₑ": 0.37, "electron_masses_by_direction_mₑ": {"in the ab plane": 0.35, "along c": 0.41}, "electron_density_of_states_mass_mₑ": 0.36, "effective_density_of_conduction_states_at_300_K_per_cm3": 5.3e+18, "conduction_bottom_at": "Γ", "distance_to_the_next_conduction_band_eV": 0.75, "hole_mass_mₑ": 3.7, "hole_masses_by_direction_mₑ": {"in the ab plane": 2.8, "along c": 10}, "hole_density_of_states_mass_mₑ": 6.4, "effective_density_of_valence_states_at_300_K_per_cm3": 4.1e+20, "valence_top_at": "zone-boundary point k = (0.5, 0.5, 0.5)", "distance_to_the_next_valence_band_eV": 0.31}, "ground_state": {"method": "r²SCAN", "program": "dft", "energy_above_hull_meV_per_atom": 89, "magnetic_order": "none"}, "run_times": {"this_property": ["r²SCAN single point with band energies, 4 runs (8 atoms, 5×5×5 k-mesh): from 8 s (bands at 40 k-points) to 15 s (bands at 301 k-points) on 4 vCPUs (AMD EPYC), summing to 48 s.", "r²SCAN single point with band energies, 2 runs (8 atoms, 5×5×5 k-mesh, bands at 320 k-points): 8 s each on 16 vCPUs (AMD EPYC).", "BoltzTraP2, band interpolation and Boltzmann transport (8 atoms, 3 bands, 519 irreducible k-points): 34 s on 4 vCPUs (AMD EPYC).", "Together these used 9.7 vCPU-minutes."]}}